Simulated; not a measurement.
{"formula": "KCu(HSeO3)2Br", "space_group": "P2/c", "property": "Bader charges", "method": {"name": "r²SCAN+U (U = 3 eV on Cu), with Bader's analysis of the density", "program": "our DFT code", "known_error": "In our tests on over 100 crystals, our DFT code's and VASP's mean charges of an element differed by 0.01 e in the median, and by about 0.3 e at most, in perchlorates, where our DFT code's match a calculation with all the electrons."}, "notes": ["A Bader charge is not an oxidation state: in a salt it's usually smaller, and in an alloy it also counts how the atoms share the space.", "Our own script averages the atoms' charges, and gives any maximum of the density on a bond between two like atoms of a non-metal or metalloid to those atoms.", "The remaining notes are on the crystal's structure and ground state.", "In our tests on ten oxides and oxychlorides of divalent Cu, the gap in r²SCAN with a U missed measured ones by 0.4 eV on average, and was from 1.0 too narrow to 0.4 too wide.", "r²SCAN+U can choose the wrong magnetic order, or give one to a crystal that really has none."], "values": {"mean_charges_e": {"K": 0.89, "Cu": 1.23, "H": 0.65, "Se": 2.07, "Br": -0.71, "O": -1.14}, "mean_basin_volumes_Å3": {"K": 20.0, "Cu": 10.3, "H": 1.5, "Se": 15.4, "Br": 37.2, "O": 15.5}}, "structure": {"cell": {"a": 6.3, "b": 6.025, "c": 10.516, "beta": 101.09}, "sites": [["K", "2e", 0, 0.1653, 0.25], ["Cu", "2f", 0.5, 0.4976, 0.25], ["H", "4g", 0.0706, 0.3372, 0.594], ["Se", "4g", 0.2969, 0.3093, 0.9802], ["Br", "2f", 0.5, 0.955, 0.25], ["O", "4g", 0.0353, 0.2113, 0.9157], ["O", "4g", 0.2386, 0.4479, 0.1116], ["O", "4g", 0.3151, 0.4715, 0.3805]], "relaxed_in": "r²SCAN+U (U = 3 eV on Cu)", "starting_structure": "a calculated one from the Open Quantum Materials Database"}, "ground_state": {"method": "r²SCAN+U", "program": "our DFT code", "energy_above_hull_meV_per_atom": 0, "magnetic_order": "antiferromagnetic"}, "run_times": {"this_property": ["Our DFT code, r²SCAN+U single point with Bader charges (26 atoms, 90 k-points, spin-polarised): 1.7 min on 16 vCPUs (Intel Xeon)."]}}